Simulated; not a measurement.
{"formula": "Nb6GaSn", "space_group": "Amm2", "property": "orbital make-up of the electronic states", "method": {"name": "r²SCAN, with Löwdin's projections of the states", "program": "our DFT code", "known_error": "In our tests on 61 crystals, our DFT code and VASP agreed within 0.05 eV on a centre and 1 point on a share nine times in ten, but another choice of orbitals often changes a share by 10 to 60% of itself, and typically moves a centre by 0.1 eV, or by 0.3 for an early metal's d and 0.7 for a metal's p."}, "notes": ["Our DFT code projects the states on free atoms' orbitals, made orthogonal by Löwdin's method, and our own script averages over energy, so counts and shares are approximate.", "A shell's centre is the mean energy of the middle 80% of its filled states, over all its element's atoms, and its marks are the means around their 10% and 90% points. Its count includes its share of the bonds, so a formally empty shell has one too.", "Energies are from the Fermi level, and states are counted down to −17 eV. A shell may have gaps between its marks, so its centre is a mean and needn't be a level. Weight in a distant band can pull a mark far out, and the centre too.", "Densities of states are of both spins, and are converged to about 5%, except beside narrow peaks and in dips. Those at the Fermi level are averaged over about 0.1 eV, so beside a steep edge they take in its tail.", "The rest of the states lies in shells that aren't named, such as most elements' outer s, or in no orbital, as between the atoms. Most metals' empty p shells aren't projected on, so their neighbours' counts and shares take in part of that weight.", "These states are calculated without spin–orbit coupling, which would split Sn 5p."], "structure": {"cell": {"a": 4.764, "b": 6.25, "c": 9.674}, "sites": [["Nb", "2a", 0, 0, 0], ["Nb", "2b", 0.5, 0, 0.2644], ["Nb", "4d", 0, 0.2455, 0.2394], ["Nb", "4e", 0.5, 0.2381, 0.527], ["Ga", "2a", 0, 0, 0.4804], ["Sn", "2b", 0.5, 0, 0.788]], "relaxed_in": "r²SCAN", "starting_structure": "a calculated one from the Alexandria database"}, "values": {"filled_shells": {"Nb 4d": {"electrons_per_atom": 4.2, "centre_eV": -2.0, "lower_mark_eV": -4.3, "upper_mark_eV": -0.6}, "Ga 4s": {"electrons_per_atom": 1.1, "centre_eV": -7.07, "lower_mark_eV": -7.6, "upper_mark_eV": -4.0}, "Ga 4p": {"electrons_per_atom": 2.4, "centre_eV": -2.67, "lower_mark_eV": -4.7, "upper_mark_eV": -0.7}, "Sn 5s": {"electrons_per_atom": 1.2, "centre_eV": -8.66, "lower_mark_eV": -9.3, "upper_mark_eV": -5.4}, "Sn 5p": {"electrons_per_atom": 2.8, "centre_eV": -3.43, "lower_mark_eV": -4.9, "upper_mark_eV": -1.1}}, "states_at_the_fermi_level_per_eV_per_atom": 0.56, "mean_states_per_eV_per_atom_in_ranges_from_the_fermi_level": {"−1.5 to 0 eV": 0.96, "−0.3 to 0 eV": 0.55, "0 to 0.3 eV": 0.63, "0 to 1.5 eV": 0.7}, "shares_at_the_fermi_level_percent": {"Nb 4d": 82, "Ga 4p": 6, "Sn 5p": 4, "the rest": 7}, "states_at_the_fermi_level_per_eV_per_atom_of_its_element": {"Nb 4d": 0.61, "Ga 4s": 0.021, "Ga 4p": 0.26, "Sn 5s": 0.015, "Sn 5p": 0.18}}, "ground_state": {"method": "r²SCAN", "program": "our DFT code", "energy_above_hull_meV_per_atom": 43, "magnetic_order": "none"}, "notes_on_the_results": {"notes": ["Within 1.5 eV of the Fermi level the density of states, per eV and atom and averaged over about 0.1 eV, is highest (1.55) at −1.30 eV. It stays above half of that from −2.03 to −0.93 eV, which reaches beyond those 1.5 eV. Within 1.5 eV of the Fermi level it is lowest (0.53) at −0.20 eV."]}, "run_times": {"this_property": ["Our DFT code, r²SCAN single point with density of states (8 atoms, 392 k-points, 2,366-point k-mesh for the density of states): 45 s on 16 vCPUs (AMD EPYC)."]}}